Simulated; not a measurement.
{"material": "CaHg", "space_group": "Pm-3m (221)", "method": "Plane-wave PAW DFT in our DFT code, on a perfect, fully ordered crystal, which may really be disordered, or stable only at another pressure or temperature. The main method, r²SCAN, relaxed it at 0 K within its space group, and searched its primitive cell for a lower electronic or magnetic state. Its Fermi surface is in r²SCAN, PBEsol, LAK (the meta-GGA of Lebeda, Aschebrock and Kümmel), HSE06 and r²SCAN with spin–orbit coupling, all from that structure and any moments, with no further search. Spin–orbit coupling is left out unless it's named. The interpolated bands were cut into sheets at a row of energies, for a thermal mean at 295 K, and Chambers's formula was summed over the electrons' semiclassical orbits on them, without magnetic breakdown. Except in any section on phonons, the scattering isn't calculated. Every state is assumed to have either the same mean free path λ or the same relaxation time, whose size then cancels from the weak-field Hall coefficient.", "definitions": "The Hall tensor R is that of E = (R B) × J, and is negative for electrons. Its mean is a third of its trace. The Hall density is 1/|eR|, from that mean, and counts the carriers only for a single round pocket. ρλ is the resistivity times an equal path, and its mean is that of the mean conductivity. The Hall mobility is the size of the mean R over the mean resistivity, so in an anisotropic metal it mixes directions. It's left out where the anisotropy is extreme, or puts it above the mobility for every choice of axes. The ballistic conductance is per area of the named plane. x lies along a, y in the plane of a and b, and z at right angles to both.", "tests": "Our tests, as shares of a Hall tensor's largest component (or of 0.5e-10 m³/C, if that is more), for assumed scattering: in the main method, finer meshes and sheets moved about 4,000 metals' tensors at 0 K by a median 0.3%, about one in 100 by over 10%, and the worst by 56%. Our own sum over the triangles stands in for the orbits where the usual sheets failed, where ρλ differs over tenfold between directions, or where the tensors at 0 and 295 K lie very far apart. In PBEsol, VASP with BoltzTraP2 repeated 131 cells of up to 8 atoms within a median 2.5% for equal paths and 5% for equal times, though a tenth were over about 20% off, and the worst 73%. The finer settings moved the mean transverse magnetoresistance at 100 T nm by a median 0.3% of itself and up to 20%, where it's over 0.001%. HSE06's k-mesh is twice as coarse as the others', and neither it nor the phonons' meshes were tested.", "lab_check": "Our Hall coefficients missed their lab check, which was fixed beforehand for equal paths. In 15 nonmagnetic compounds at room temperature, two of them silicides and none an aluminide, the main method's differed from the measured ones by a median 59%, with one sign wrong, and 5 of 14 elements' signs were wrong too. For equal times the compounds' differed by 57%, with no sign wrong. With the phonons' own scattering they differed by 39%, with no sign wrong, in the 14 that gave a value. Most of the measurements are of films or were read off figures, and three doubtful ones were left out. Other studies of three of our worst misses, which we looked for only afterwards, differ from those used by up to tenfold and lie nearer to ours, so these figures may overstate our errors up to twofold.", "series": ["The Ca–Hg system: Hall coefficients", "Crystals in Pm-3m with 1 Hg and 1 X in the primitive cell: Hall coefficients", "Crystals in Pm-3m with 1 Ca and 1 X in the primitive cell: Hall coefficients"], "doubts": ["Some of these results are doubtful; see the notes after them."], "with_the_phonons'_scattering": {"method": "The linearised Boltzmann equation was solved at 295 K, at each functional's own 0 K lattice and without spin–orbit coupling, with harmonic phonons and their couplings from density-functional perturbation theory. It leaves out thermal expansion, anharmonicity, defects and all other scattering. The mean free path is ρλ over the resistivity, averaged over three axes.", "doubts": ["Some of these results are doubtful; see the notes after them."], "by_method": {"r²SCAN": {"Hall_coefficient_1e-10_m3_C": 0.069, "resistivity_uohm_cm": 10.5, "mean_free_path_nm": 9.95, "Hall_mobility_cm2_V_s": 0.66, "cell_lengths_A": [3.756, 3.756, 3.756]}, "PBEsol": {"Hall_coefficient_1e-10_m3_C": 0.243, "resistivity_uohm_cm": 10.8, "mean_free_path_nm": 9.74, "Hall_mobility_cm2_V_s": 2.2, "cell_lengths_A": [3.72, 3.72, 3.72]}, "RPBE": {"Hall_coefficient_1e-10_m3_C": 0.207, "resistivity_uohm_cm": 12.1, "mean_free_path_nm": 9.26, "Hall_mobility_cm2_V_s": 1.7, "cell_lengths_A": [3.869, 3.869, 3.869]}}, "the_resistivity's_lab_check": "This method missed its lab check. At room temperature the main method differed from the measured phonon-limited resistivities of 10 compounds by a factor of 1.6 on average (7 too low). Studies of one compound can differ by 70%. It differed from 16 less certain values, most of which include defects' resistance, by a factor of 1.9 on average (15 too low).", "notes_on_the_results": {"doubts": ["In r²SCAN the program puts the Hall tensor's numerical error at over 5%."]}}, "Hall_coefficient_at_295_K_for_assumed_scattering_1e-10_m3_C": {"r²SCAN": {"equal_mean_free_paths": 0.37, "equal_relaxation_times": -0.149}, "PBEsol": {"equal_mean_free_paths": 0.446, "equal_relaxation_times": -0.001}, "LAK": {"equal_mean_free_paths": 0.368, "equal_relaxation_times": -0.142}, "HSE06": {"equal_mean_free_paths": 0.323, "equal_relaxation_times": -0.159}, "r²SCAN with spin–orbit coupling": {"equal_mean_free_paths": 0.109, "equal_relaxation_times": 0.031}}, "its_mean_for_equal_paths": {"sign": "All 5 methods with a value have it positive, though they share that assumption.", "range_across_methods_1e-10_m3_C": 0.337, "as_percent_of_their_mean_size": 100.0, "equal_times_give_the_opposite_sign_in": ["r²SCAN", "LAK", "HSE06"]}, "from_that_mean": {"PBEsol": {"sign": "as of holes", "Hall_density_1e22_per_cm3": 14.0, "Hall_density_per_atom": 3.71, "Hall_mobility_for_each_nm_of_path_cm2_V_s": 0.416}, "r²SCAN with spin–orbit coupling": {"sign": "as of holes", "Hall_density_1e22_per_cm3": 57.3, "Hall_density_per_atom": 15.2, "Hall_mobility_for_each_nm_of_path_cm2_V_s": 0.0895}}, "by_band_in_r²SCAN_for_equal_paths": {"about": "The bands near the Fermi level, upwards in energy, but for those with next to no part. Two that a screw axis sticks together on a face of the zone count as one.", "bands": [{"percent_of_the_conductivity": 48.6, "part_of_the_mean_Hall_coefficient_1e-10_m3_C": 1.28}, {"percent_of_the_conductivity": 49.5, "part_of_the_mean_Hall_coefficient_1e-10_m3_C": -0.704}, {"percent_of_the_conductivity": 1.9, "part_of_the_mean_Hall_coefficient_1e-10_m3_C": -0.204}]}, "magnetoresistance": {"about": "The rise of the resistivity in a field, in % and to no finer than 0.001, for equal paths. It depends only on the field times the path. A mean is over fields and currents along x, y and z. These values have no lab check.", "transverse_mean": {"r²SCAN": {"100 T nm": 1.5, "1000 T nm": 29.0}, "PBEsol": {"100 T nm": 1.5, "1000 T nm": 30.0}, "LAK": {"100 T nm": 1.5, "1000 T nm": 29.0}, "HSE06": {"100 T nm": 1.6, "1000 T nm": 31.0}, "r²SCAN with spin–orbit coupling": {"100 T nm": 0.92, "1000 T nm": 27.0}}, "longitudinal_mean": {"r²SCAN": {"100 T nm": 0.28, "1000 T nm": 4.3}, "PBEsol": {"100 T nm": 0.3, "1000 T nm": 4.9}, "LAK": {"100 T nm": 0.28, "1000 T nm": 4.4}, "HSE06": {"100 T nm": 0.33, "1000 T nm": 5.3}, "r²SCAN with spin–orbit coupling": {"100 T nm": 0.085, "1000 T nm": 2.9}}}, "Fermi_surface": {"r²SCAN": {"rho_lambda_1e-16_ohm_m2": 10.5, "mean_speed_1e5_m_s": 9.57, "ballistic_conductance_1e15_S_m2": {"(001)": 0.606, "(110)": 0.726, "(111)": 0.793}}, "PBEsol": {"rho_lambda_1e-16_ohm_m2": 10.7, "mean_speed_1e5_m_s": 8.77, "ballistic_conductance_1e15_S_m2": {"(001)": 0.596, "(110)": 0.709, "(111)": 0.773}}, "LAK": {"rho_lambda_1e-16_ohm_m2": 10.5, "mean_speed_1e5_m_s": 9.62, "ballistic_conductance_1e15_S_m2": {"(001)": 0.608, "(110)": 0.727, "(111)": 0.793}}, "HSE06": {"rho_lambda_1e-16_ohm_m2": 10.3, "mean_speed_1e5_m_s": 10.9, "ballistic_conductance_1e15_S_m2": {"(001)": 0.623, "(110)": 0.742, "(111)": 0.81}}, "r²SCAN with spin–orbit coupling": {"rho_lambda_1e-16_ohm_m2": 12.2, "mean_speed_1e5_m_s": 8.29, "ballistic_conductance_1e15_S_m2": {"(001)": 0.516, "(110)": 0.619, "(111)": 0.684}}}, "at_0_K": {"Hall_coefficient_1e-10_m3_C": {"r²SCAN": {"equal_mean_free_paths": 0.37, "equal_relaxation_times": -0.147}}, "largest_change_of_a_component_with_finer_meshes_and_sheets_in_r²SCAN": {"equal_mean_free_paths": {"1e-10_m3_C": 0.001, "percent_of_the_largest_component": 0.2}, "equal_relaxation_times": {"1e-10_m3_C": 0.0, "percent_of_the_largest_component": 0.2}}}, "copper_calculated_likewise": {"Hall_coefficient_at_295_K_1e-10_m3_C": {"with_the_phonons'_scattering": {"r²SCAN": -0.399, "PBEsol": -0.389, "RPBE": -0.477}, "equal_mean_free_paths": {"r²SCAN": -0.357, "PBEsol": -0.358, "LAK": -0.35, "HSE06": -0.375}, "equal_relaxation_times": {"r²SCAN": -0.452, "PBEsol": -0.453, "LAK": -0.444, "HSE06": -0.472}}, "transverse_magnetoresistance_at_100_T_nm_percent": {"r²SCAN": 0.027, "PBEsol": 0.027, "LAK": 0.027, "HSE06": 0.028}}, "structure_in_r²SCAN": {"conventional_cell": {"lengths_A": [3.7556, 3.7556, 3.7556], "angles_deg": [90.0, 90.0, 90.0]}, "primitive_vectors_A": [[3.7556, 0.0, 0.0], [0.0, 3.7556, 0.0], [0.0, 0.0, 3.7556]], "fractional_sites": [["Ca", 0.0, 0.0, 0.0], ["Hg", 0.5, 0.5, 0.5]]}, "notes_on_the_results": {"doubts": ["The mean Hall coefficient's sign depends on the scattering: r²SCAN's for equal paths is the opposite of that for equal times, and so may be wrong.", "In r²SCAN its bands' parts of the mean Hall coefficient for equal paths nearly cancel, so unequal scattering could change even its sign."]}, "run_times": ["r²SCAN relaxation of the crystal, with a search for lower electronic states, in our DFT code (2 atoms): 19 s on 32 vCPUs (AMD EPYC 9755).", "r²SCAN Fermi sheets at 295 K, with their orbits in a magnetic field, in our DFT code (2 atoms): 250 s on 16 vCPUs (Intel Xeon).", "r²SCAN Fermi sheets at 0 K, with their orbits in a magnetic field, in our DFT code, 2 runs (2 atoms): 10 to 33 s each on 16 vCPUs (AMD EPYC, Intel Xeon).", "PBEsol Fermi sheets at 295 K, with their orbits in a magnetic field, in our DFT code (2 atoms): 175 s on 16 vCPUs (Intel Xeon).", "LAK Fermi sheets at 295 K, with their orbits in a magnetic field, in our DFT code (2 atoms): 141 s on 16 vCPUs (Intel Xeon).", "HSE06 Fermi sheets at 295 K, with their orbits in a magnetic field, in our DFT code (2 atoms): 169 s on 16 vCPUs (Intel Xeon).", "r²SCAN with spin–orbit coupling Fermi sheets at 295 K, with their orbits in a magnetic field, in our DFT code (2 atoms): 52 s on 16 vCPUs (AMD EPYC).", "r²SCAN phonons and their Hall coefficient, in our DFT code (2 atoms): 273 s on 32 vCPUs (Intel Xeon).", "PBEsol relaxation of the crystal, with a search for lower electronic states, in our DFT code (2 atoms): 16 s on 32 vCPUs (AMD EPYC 9755).", "PBEsol phonons and their Hall coefficient, in our DFT code (2 atoms): 332 s on 32 vCPUs (Intel Xeon).", "RPBE relaxation of the crystal, with a search for lower electronic states, in our DFT code (2 atoms): 19 s on 32 vCPUs (AMD EPYC 9755).", "RPBE phonons and their Hall coefficient, in our DFT code (2 atoms): 114 s on 32 vCPUs (AMD EPYC)."]}